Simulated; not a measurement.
{"material": "amorphous As₃₀Sb₂₄Te₂₆Se₂₀", "nominal_atomic_percent": {"As": 30.0, "Sb": 24.0, "Se": 20.0, "Te": 26.0}, "how_its_cells_were_made": "A learned potential (a NEP) cooled 6 melts of about 100 atoms (starting temperature 1200 K) at 0.7 K/ps, under 0.3 GPa, and another, PET-MAD, annealed them. VASP, in r²SCAN+rVV10 without spin, then relaxed each glass's atoms and volume at 0 K. The melts were cooled under a load, which was chosen to bring six trial glasses near their measured densities. So fast a quench leaves more disorder than a real glass has, and the composition may really crystallise or unmix.", "cell": "Number 3 of 6. One cell's values scatter about the glass's.", "atoms_in_the_cell": {"As": 30, "Sb": 24, "Se": 20, "Te": 26}, "structure": {"method": "A learned potential's quench, last relaxed in r²SCAN+rVV10 by our DFT code.", "cubic_cell_side_angstrom": 14.529, "positions_angstrom": {"As": [[10.73, 6.97, 3.5], [14.46, 3.7, 7.81], [10.32, 6.97, 5.95], [1.74, 5.74, 2.09], [1.11, 2.2, 9.43], [3.19, 2.13, 8.06], [6.1, 11.1, 11.2], [14.22, 10.71, 14.28], [7.54, 4.75, 12.76], [11.77, 9.19, 12.81], [9.13, 4.78, 5.61], [1.13, 5.65, 8.84], [14.16, 8.51, 13.0], [5.25, 13.56, 14.05], [12.18, 5.0, 3.21], [5.91, 8.42, 7.21], [12.32, 5.63, 6.67], [6.18, 13.38, 4.58], [2.19, 10.66, 8.37], [5.18, 7.66, 13.3], [13.79, 4.97, 11.82], [13.31, 14.25, 14.47], [4.23, 4.15, 9.11], [3.95, 13.74, 3.49], [8.57, 5.75, 3.39], [11.42, 3.79, 5.27], [12.36, 1.58, 1.25], [1.46, 4.31, 10.89], [3.43, 5.82, 7.45], [6.51, 6.55, 11.46]], "Sb": [[1.06, 14.11, 1.4], [6.37, 8.26, 2.81], [2.57, 13.75, 5.83], [2.85, 13.07, 12.61], [6.58, 13.75, 11.76], [13.62, 1.03, 4.92], [13.75, 7.69, 9.12], [9.76, 13.5, 0.03], [14.4, 1.36, 12.67], [9.96, 10.95, 3.77], [6.46, 11.02, 14.4], [14.26, 9.37, 2.15], [8.81, 10.47, 7.56], [10.03, 0.91, 7.26], [10.97, 13.67, 10.6], [12.47, 3.18, 10.16], [10.99, 8.11, 0.64], [3.96, 7.7, 4.4], [8.08, 3.03, 10.75], [12.37, 11.9, 6.95], [6.05, 1.47, 0.38], [3.11, 4.75, 14.43], [8.29, 8.57, 11.46], [6.16, 2.46, 4.85]], "Se": [[8.09, 9.19, 4.58], [11.44, 10.53, 1.57], [0.26, 13.21, 4.71], [5.34, 6.03, 0.54], [2.23, 0.96, 14.06], [3.78, 10.66, 11.43], [5.74, 6.26, 6.07], [13.53, 7.13, 1.12], [6.01, 0.43, 6.43], [8.81, 14.39, 9.28], [8.03, 12.32, 1.55], [9.12, 12.24, 12.4], [1.92, 11.6, 0.27], [8.51, 1.22, 13.99], [3.63, 5.27, 3.56], [0.29, 9.37, 10.75], [3.19, 11.25, 6.21], [10.19, 13.11, 5.96], [11.8, 9.91, 5.28], [14.15, 3.82, 13.89]], "Te": [[5.0, 10.65, 2.27], [4.09, 0.63, 10.67], [0.03, 2.37, 2.54], [7.55, 0.63, 3.16], [3.82, 1.82, 3.3], [8.09, 8.61, 14.44], [9.92, 5.13, 13.91], [6.28, 11.41, 8.55], [10.78, 7.1, 11.45], [1.72, 3.05, 5.95], [6.7, 3.9, 8.34], [11.51, 0.03, 3.22], [2.77, 6.76, 12.5], [4.0, 7.92, 8.97], [14.51, 12.87, 11.37], [11.05, 10.72, 9.28], [14.08, 6.09, 4.71], [10.2, 4.43, 9.13], [8.19, 7.8, 8.42], [5.28, 2.69, 12.21], [0.28, 9.31, 7.03], [12.59, 0.39, 8.28], [9.12, 3.74, 1.81], [1.2, 13.14, 8.9], [2.46, 8.23, 1.76], [11.21, 1.69, 12.18]]}}, "density": {"method": "The volume that VASP's r²SCAN+rVV10 gave after the learned potential's quench.", "known_error": "It was about 4% under the measured density in 32 chalcogenide glasses and films.", "g_per_cm3": 5.45}, "thermal_conductivity": {"method": "Calculated by the harmonic theory of Allen and Feldman, in r²SCAN+rVV10 without spin, by our plane-wave PAW DFT code. That relaxed the cell's atoms again at its volume, to 0.003 eV/Å, and found its force constants by perturbation theory, at 300 eV and Γ. They were interpolated to 4×4×4 wavevectors, with the long-ranged forces of the Born charges. A mode's diffusivity sums its couplings to the others by the heat flux, and we gave that sum's delta function a Gaussian's standard deviation of 0.33 meV, which is four spacings of the lower half of the modes. The modes have Bose–Einstein statistics, and the structure is frozen at every temperature. Anharmonicity, the long free paths of sound waves, any electrons' heat and a film's interfaces are left out.", "known_error": "It usually reads low, and it failed its check on changes. For about 35 chalcogenide glasses and films at room temperature, it gave a median of about 0.75 of the measured value, and 0.6 to 1.15 for eight in ten. Most bulk selenides read about 0.7, as did Ge₂Sb₂Te₅, the best-measured film, while one laboratory's films and two Te-rich glasses mostly read high. It followed the changes among bulk Ge–Ga–Se glasses, but among like tellurides it did worse than assuming none. Other temperatures are unchecked, and many such glasses soften or crystallise below 600 K.", "at_300_k_w_per_m_k": 0.159, "along_x_y_and_z_at_300_k_w_per_m_k": [0.172, 0.13, 0.176], "by_temperature_w_per_m_k": {"100 K": 0.147, "150 K": 0.154, "200 K": 0.157, "250 K": 0.158, "300 K": 0.159, "400 K": 0.16, "500 K": 0.16, "600 K": 0.161}}, "dielectric_response": {"method": "Perturbation theory in r²SCAN+rVV10 by our DFT code, on one shifted k-point, with the ions' part from the harmonic modes at Γ. One soft mode can dominate that part in a cell.", "known_error": "These weren't checked against measurements, and defect levels in a quenched cell's gap can inflate them. In 99 chalcogenide cells the electronic constant was a median 6% above that of a method in VASP, and the static one 9%. In this cell, the program warned that the k-points may be too few for this response.", "electronic_dielectric_constant": 15.7, "static_dielectric_constant": 69.6, "mean_born_charges_e": {"As": 0.4, "Sb": 3.14, "Se": -2.43, "Te": -1.49}}, "run_times": ["r²SCAN+rVV10 relaxation, perturbation theory with a field and Allen–Feldman sums in our DFT code (100 atoms): 1,190 s on 16 vCPUs (AMD EPYC)."]}